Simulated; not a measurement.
{"material": "amorphous SiO₂/largely crystalline HfO₂ with an oxide layer of 50% Ca and 50% Na", "family": "dipole layers between amorphous silica and largely crystalline hafnia", "design": {"dopant": "Na", "codopant": "Ca", "share": 50}, "added_cations_1e14_per_cm2": {"Ca": 3.63, "Na": 3.63}, "method": "Learned potentials made this structure. NEP89 quenched the two films, and PET-MAD relaxed them, and then, with every mass set to 25 u, melted the middle of the stack at 5000 K, held it at 3200 K for 4.5 ps, cooled it to 1400 K in 9 ps and then to 100 K, and relaxed it. r²SCAN at 500 eV (PAW, Γ point, dipole correction) then relaxed it for up to 12 steps, towards 0.12 eV/Å. Atoms tagged 0 stayed where the potentials put them, and those tagged 2 moved as one body. The undoped stacks' and crystalline oxides' values were calculated beforehand in the DFT code, with the same PAW files. A threshold shift is the vacuum step of a blank, which is the same stack with a layer of HfO₂, less this stack's.", "check_against_measurements": "This method missed its check: for six elements, differences between mean shifts were 0.32 V off, where 0.25 was allowed and predicting no change gives 0.44. That supports a large change's direction, and not its size. The other quantities are unchecked. No measured shift was compared for Ca. No measured shift was compared for Na.", "limits": "There is no silicon channel, gate metal or fixed charge, and the layer was put at the interface by hand. The potentials have no explicit long-range electrostatics. PET-MAD's energies favour large dipoles more than r²SCAN's do, so it probably exaggerates differences between layers. The slab's free faces can set its gap. The melt's height is fixed by an assumed volume for each oxide, which the added thickness mostly repeats.", "note": "This is one small glass. Its step scatters from glass to glass by 0.6 to 1.2 V, depending on the layer, so only the mean of many is a prediction. A state's shares are as the DFT code divides it among the atoms, and another division would give other shares.", "zero_of_the_shifts": "The blank only adds HfO₂ to HfO₂, which should shift nothing, yet its vacuum step lies 0.26 ± 0.05 V from that of the stack with no layer, for an unknown cause. So the zero of these shifts is unsure by about that much, and those from the blank were mostly more negative than the measured ones.", "threshold_shift_of_all_cells_V": {"mean": -1.185, "standard_error": 0.087, "cells": 128, "mean_from_the_stack_with_no_layer": -0.92}, "r2SCAN": {"vacuum_step_hafnia_less_silica_eV": 1.181, "slab_gap_eV": 3.026, "highest_filled_state_shares": {"Si": 0.03, "O": 0.94, "Hf": 0.01, "Na": 0.0, "Ca": 0.01}, "lowest_empty_state_shares": {"Si": 0.29, "O": 0.65, "Hf": 0.0, "Na": 0.0, "Ca": 0.05}, "threshold_shift_V": -3.013, "largest_force_left_eV_per_angstrom": 0.043, "dopants": {"Ca": {"effective_coordination_number": 3.85, "oxygen_bond_angstrom": 2.279, "share_of_its_oxygens_on_Si": 0.71, "share_of_its_oxygens_on_Hf": 0.29}, "Na": {"effective_coordination_number": 4.61, "oxygen_bond_angstrom": 2.33, "share_of_its_oxygens_on_Si": 0.47, "share_of_its_oxygens_on_Hf": 0.65}}, "Si_O_Si_bridges": 43, "oxygens_on_one_Si": 10, "O_O_bonds": 0}, "structure_from_the_learned_potentials": {"cell_angstrom": [10.5, 10.5, 28.0], "elements": "Si O O O O Si O Si O O O O O O O O Si O O O O Si Si O Si Si Si Si O O O O O O O O O Si O O O Si Si O O O Si O Si Si Si Si O O Si O O O O O O O Si Si O O Si Si O Si O O Hf O O O Hf O O Hf O Hf Hf Hf O O O Hf Hf Hf O O O O O O O O O O O Hf O Hf Hf O O O Hf Hf O Hf O Hf O O O O O Hf Hf O O O O O Hf O O O O Hf Hf O Hf O O O O O O O Hf Hf Na O Ca O O Ca O Ca O Na Na Ca O Na", "tags": "11111001100110100000000001110111011111111100100110011011011010110000000121211111112121121212121212212222112111111121222221222111221221112222122211111111111111", "positions_angstrom": [[0.901, 10.125, 11.633], [5.335, 3.33, 8.574], [9.099, 2.477, 13.805], [3.501, 6.858, 11.259], [4.082, 0.009, 10.266], [8.188, 0.898, 6.667], [1.486, 5.811, 5.018], [3.934, 0.34, 11.881], [2.431, 10.284, 12.282], [5.612, 6.841, 7.014], [10.018, 4.666, 8.277], [6.057, 3.697, 11.08], [9.748, 6.48, 10.774], [2.063, 1.444, 7.638], [8.98, 9.046, 10.038], [3.98, 1.221, 5.689], [5.26, 0.381, 6.26], [0.76, 6.857, 7.333], [5.217, 0.581, 7.86], [10.128, 4.132, 5.771], [8.543, 2.496, 6.993], [6.962, 6.324, 7.813], [1.515, 7.2, 5.927], [6.756, 0.891, 5.855], [4.861, 9.972, 8.969], [2.573, 5.63, 10.995], [9.304, 2.655, 10.092], [8.883, 1.31, 12.76], [9.312, 0.175, 5.692], [4.127, 1.94, 11.963], [7.602, 0.379, 13.322], [3.435, 4.186, 10.99], [3.102, 7.544, 6.141], [0.254, 8.632, 11.794], [5.378, 1.251, 14.75], [8.594, 1.687, 11.185], [6.276, 9.387, 9.596], [10.186, 5.216, 11.728], [1.26, 0.008, 10.026], [10.354, 1.837, 9.038], [6.579, 5.554, 9.195], [6.177, 0.003, 14.069], [1.259, 4.335, 5.731], [4.125, 8.691, 8.275], [1.872, 5.495, 9.471], [7.865, 5.227, 6.947], [2.407, 1.551, 6.008], [7.9, 7.869, 12.108], [5.627, 2.278, 16.013], [0.943, 5.465, 8.154], [9.067, 4.085, 7.026], [7.784, 9.152, 8.98], [10.371, 0.527, 12.538], [0.387, 9.993, 7.557], [9.249, 7.977, 11.286], [9.389, 5.154, 13.092], [1.448, 0.438, 5.312], [8.003, 3.324, 9.341], [6.343, 9.362, 15.251], [7.754, 7.709, 8.246], [10.154, 3.81, 10.856], [8.077, 10.421, 8.012], [6.475, 3.921, 9.506], [4.657, 3.503, 11.933], [0.643, 8.482, 5.374], [5.111, 9.277, 5.935], [0.287, 9.986, 5.934], [4.492, 8.036, 6.819], [2.027, 2.975, 5.274], [0.948, 0.635, 8.558], [1.867, 4.512, 7.234], [1.319, 5.46, 12.034], [8.528, 9.752, 21.444], [8.75, 0.693, 17.213], [4.647, 9.745, 22.93], [5.988, 9.811, 18.933], [10.025, 0.996, 18.775], [5.104, 10.077, 12.779], [3.598, 8.3, 17.152], [2.218, 6.456, 17.091], [6.799, 3.262, 15.643], [4.745, 8.095, 18.863], [0.693, 0.99, 22.541], [2.07, 9.735, 17.755], [7.413, 1.003, 21.161], [0.788, 6.239, 18.769], [1.461, 2.875, 15.447], [5.945, 0.998, 22.554], [7.722, 6.057, 17.423], [3.285, 6.236, 21.45], [4.247, 5.9, 16.638], [1.838, 9.738, 22.968], [4.301, 3.098, 16.571], [4.647, 6.239, 22.931], [6.368, 4.823, 18.21], [1.84, 6.235, 22.968], [8.755, 6.247, 19.303], [7.092, 6.251, 22.982], [1.842, 2.736, 22.967], [3.735, 6.326, 19.25], [4.697, 4.495, 20.966], [0.695, 7.988, 22.545], [4.693, 0.993, 20.969], [0.694, 4.488, 22.544], [2.224, 2.493, 17.138], [0.981, 8.169, 17.18], [4.65, 2.747, 22.923], [9.298, 4.72, 17.128], [7.529, 9.664, 17.587], [10.122, 7.946, 18.799], [0.907, 0.746, 17.152], [4.719, 0.928, 18.798], [2.345, 4.485, 17.71], [10.289, 4.443, 18.882], [9.94, 1.002, 20.957], [3.83, 2.736, 19.227], [9.945, 7.997, 20.961], [4.698, 7.988, 20.972], [9.898, 9.752, 22.915], [5.944, 4.498, 22.556], [8.53, 6.251, 21.45], [6.077, 1.352, 17.346], [7.415, 8.0, 21.164], [7.093, 2.749, 22.976], [7.09, 9.749, 22.973], [8.665, 9.708, 19.302], [4.415, 4.57, 18.341], [6.281, 7.671, 17.671], [2.166, 0.988, 21.153], [9.899, 6.246, 22.923], [8.897, 2.751, 19.36], [8.528, 2.752, 21.445], [3.283, 9.739, 21.451], [0.704, 9.736, 19.22], [5.355, 7.361, 15.653], [8.738, 8.022, 17.298], [9.942, 4.5, 20.96], [2.171, 7.986, 21.16], [7.415, 4.505, 21.165], [2.167, 4.487, 21.155], [0.802, 2.691, 18.689], [9.901, 2.748, 22.917], [5.946, 7.995, 22.559], [3.283, 2.74, 21.446], [10.298, 1.125, 15.269], [4.932, 4.161, 13.322], [10.472, 4.427, 14.954], [3.414, 0.749, 17.306], [1.594, 6.008, 15.352], [7.229, 4.417, 13.87], [4.586, 7.332, 13.93], [3.267, 3.329, 8.858], [6.98, 6.212, 15.522], [7.793, 2.872, 17.516], [3.398, 4.477, 14.888], [5.585, 7.704, 11.994], [3.469, 9.725, 19.349], [2.276, 7.302, 13.458]]}, "structure_after_r2SCAN": {"cell_angstrom": [10.5, 10.5, 28.0], "elements": "Si O O O O Si O Si O O O O O O O O Si O O O O Si Si O Si Si Si Si O O O O O O O O O Si O O O Si Si O O O Si O Si Si Si Si O O Si O O O O O O O Si Si O O Si Si O Si O O Hf O O O Hf O O Hf O Hf Hf Hf O O O Hf Hf Hf O O O O O O O O O O O Hf O Hf Hf O O O Hf Hf O Hf O Hf O O O O O Hf Hf O O O O O Hf O O O O Hf Hf O Hf O O O O O O O Hf Hf Na O Ca O O Ca O Ca O Na Na Ca O Na", "tags": "11111001100110100000000001110111011111111100100110011011011010110000000121211111112121121212121212212222112111111121222221222111221221112222122211111111111111", "positions_angstrom": [[1.008, 10.117, 11.586], [5.476, 3.41, 8.22], [9.275, 2.592, 13.537], [3.637, 6.886, 11.073], [4.108, 0.084, 10.229], [8.188, 0.898, 6.667], [1.486, 5.811, 5.018], [4.009, 0.375, 11.856], [2.534, 10.234, 12.248], [5.612, 6.841, 7.014], [10.018, 4.666, 8.277], [6.053, 3.379, 10.784], [9.962, 6.509, 10.553], [2.063, 1.444, 7.638], [9.069, 9.07, 9.958], [3.98, 1.221, 5.689], [5.26, 0.381, 6.26], [0.76, 6.857, 7.333], [5.217, 0.581, 7.86], [10.128, 4.132, 5.771], [8.543, 2.496, 6.993], [6.962, 6.324, 7.813], [1.515, 7.2, 5.927], [6.756, 0.891, 5.855], [4.861, 9.972, 8.969], [2.72, 5.642, 10.868], [9.382, 2.701, 9.986], [9.021, 1.366, 12.595], [9.312, 0.175, 5.692], [4.088, 1.98, 11.968], [7.792, 0.389, 13.103], [3.566, 4.195, 10.806], [3.102, 7.544, 6.141], [0.353, 8.629, 11.716], [5.646, 1.394, 14.467], [8.696, 1.682, 11.018], [6.287, 9.371, 9.588], [10.365, 5.261, 11.554], [1.331, 0.018, 9.993], [10.39, 1.854, 8.946], [6.588, 5.545, 9.198], [6.379, 0.084, 13.873], [1.259, 4.335, 5.731], [4.125, 8.691, 8.275], [1.961, 5.52, 9.388], [7.865, 5.227, 6.947], [2.407, 1.551, 6.008], [8.025, 7.757, 11.915], [5.959, 2.458, 15.688], [0.943, 5.465, 8.154], [9.067, 4.085, 7.026], [7.809, 9.152, 8.976], [10.504, 0.564, 12.428], [0.387, 9.993, 7.557], [9.393, 7.956, 11.153], [9.567, 5.306, 12.902], [1.448, 0.438, 5.312], [8.091, 3.385, 9.231], [6.612, 9.477, 15.053], [7.754, 7.709, 8.246], [10.269, 3.83, 10.737], [8.077, 10.421, 8.012], [6.528, 3.876, 9.314], [4.753, 3.475, 11.77], [0.643, 8.482, 5.374], [5.111, 9.277, 5.935], [0.287, 9.986, 5.934], [4.492, 8.036, 6.819], [2.027, 2.975, 5.274], [0.948, 0.635, 8.558], [1.867, 4.512, 7.234], [1.486, 5.446, 11.914], [8.981, 9.864, 21.0], [9.141, 0.77, 16.751], [5.1, 9.857, 22.486], [6.398, 9.923, 18.447], [10.427, 1.092, 18.335], [5.255, 10.145, 12.636], [4.027, 8.384, 16.735], [2.603, 6.574, 16.752], [7.121, 3.423, 15.272], [5.165, 8.22, 18.466], [1.147, 1.102, 22.097], [2.485, 9.852, 17.321], [7.866, 1.115, 20.717], [1.204, 6.395, 18.398], [1.827, 3.019, 15.044], [6.398, 1.11, 22.11], [8.135, 6.124, 17.058], [3.738, 6.348, 21.006], [4.601, 5.951, 16.273], [2.292, 9.85, 22.524], [4.625, 3.267, 16.191], [5.101, 6.352, 22.488], [6.758, 4.901, 17.824], [2.293, 6.347, 22.525], [9.168, 6.385, 18.867], [7.546, 6.364, 22.538], [2.296, 2.849, 22.524], [4.126, 6.448, 18.82], [5.151, 4.608, 20.523], [1.149, 8.101, 22.101], [5.147, 1.105, 20.525], [1.148, 4.6, 22.1], [2.613, 2.586, 16.727], [1.389, 8.29, 16.752], [5.104, 2.86, 22.48], [9.749, 4.816, 16.735], [7.953, 9.729, 17.139], [10.525, 8.074, 18.365], [1.313, 0.845, 16.695], [5.13, 1.04, 18.388], [2.614, 4.587, 17.372], [10.826, 4.522, 18.458], [10.394, 1.114, 20.513], [4.212, 2.838, 18.804], [10.398, 8.109, 20.518], [5.151, 8.1, 20.528], [10.351, 9.864, 22.471], [6.397, 4.61, 22.112], [8.984, 6.364, 21.006], [6.465, 1.591, 17.004], [7.869, 8.112, 20.72], [7.547, 2.861, 22.532], [7.543, 9.861, 22.53], [9.095, 9.802, 18.851], [4.815, 4.674, 17.99], [6.695, 7.707, 17.326], [2.62, 1.1, 20.709], [10.352, 6.358, 22.479], [9.356, 2.86, 18.899], [8.982, 2.864, 21.002], [3.737, 9.851, 21.007], [1.136, 9.856, 18.784], [5.688, 7.431, 15.366], [9.143, 8.103, 16.842], [10.395, 4.612, 20.517], [2.624, 8.099, 20.716], [7.868, 4.617, 20.722], [2.62, 4.6, 20.711], [1.259, 2.718, 18.317], [10.354, 2.86, 22.473], [6.4, 8.107, 22.115], [3.736, 2.852, 21.002], [10.67, 1.322, 14.892], [5.177, 4.311, 13.012], [10.843, 4.612, 14.661], [3.836, 0.861, 16.874], [1.966, 6.138, 15.007], [7.48, 4.631, 13.585], [4.854, 7.46, 13.662], [3.422, 3.355, 8.696], [7.338, 6.329, 15.162], [8.249, 2.971, 17.058], [3.669, 4.624, 14.576], [5.747, 7.708, 11.736], [3.888, 9.837, 18.91], [2.582, 7.468, 13.262]]}, "run_times": ["melt and quench of 2 cells with the learned potential PET-MAD, 64 runs (158 atoms): 2,185 to 5,118 s each on 4 vCPUs (AMD EPYC, Intel Xeon).", "r²SCAN relaxation, 128 runs (158 atoms): 114 to 1,376 s each on 16 vCPUs (AMD EPYC, Intel Xeon).", "HSE06 single point, 4 runs (158 atoms): 381 to 628 s each on 16 vCPUs (AMD EPYC)."]}